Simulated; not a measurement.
{"formula": "Na5AuO4", "space_group": "C2/m", "property": "lattice thermal conductivity", "of": {"temperature_K": 300}, "method": {"name": "the phonons' Boltzmann equation with three-phonon, four-phonon and isotope scattering, and wave-like tunnelling between branches, on forces from r²SCAN", "program": "The DFT code, phono3py 4.13 and FourPhonon 1.3, with our own scripts for the force constants", "known_error": "In our test of r²SCAN near 300 K on 44 crystals that are bonded in three dimensions, it lay typically 13% above single crystals' measured values and 50% above polycrystals', and one in ten was off by a factor of 2."}, "notes": ["The crystal is taken as perfectly ordered, and any mixing of its elements on one kind of site, as in a solid solution, would usually lower the conductivity, and greatly if their masses differ widely.", "The conductivity is a mean over directions, for the perfect lattice as it is at 0 K, whether or not that survives to this temperature.", "The force constants were fitted to the forces in 142 randomly displaced supercells, with Born charges found by perturbation theory with r²SCAN.", "The strongest bonds set the cubic forces' share, which says little of a loosely held atom.", "The carriers' medians are weighted by the heat that each mode carries, and that of the free path needn't be the product of the other two. These medians follow whichever modes still carry the heat, so more scattering can raise them.", "Branches are counted from the lowest at each wavevector.", "The phonons' mesh has 810 wavevectors, and a listed mode's share of the heat is that of all its equivalent wavevectors together. The modes nearest Γ also stand for the longer waves that the mesh misses, so their shares, and those of the lowest frequencies, depend on the mesh.", "Tunnelling between branches is in the conductivity, and is left out of the shares of the heat and of the medians.", "An element's sites are numbered in the order in which the structure lists them.", "Wavevectors q are in the reciprocal axes of the conventional cell. After ≡ comes the shortest equivalent one.", "The values leave out spin–orbit coupling.", "The remaining notes are on the crystal's structure and ground state.", "In our tests on compounds of Rh, Ir, Pd, Pt or Au with oxygen or a halogen, the gap in r²SCAN was typically 30 to 50% narrower than HSE06's, which may itself be too wide."], "structure": {"cell": {"a": 5.478, "b": 10.196, "c": 5.494, "beta": 108.58}, "sites": [["Na", "2a", 0, 0, 0], ["Na", "4g", 0, 0.2961, 0], ["Na", "4h", 0, 0.1888, 0.5], ["Au", "2d", 0, 0.5, 0.5], ["O", "8j", 0.2225, 0.3601, 0.7329]], "relaxed_in": "r²SCAN", "starting_structure": "a calculated one, made by putting other elements into a structure from the Materials Project or the Crystallography Open Database and relaxing it with the learned potential PET-OMat"}, "values": {"conductivity_W_per_m_K": 7.1, "conductivity_by_axis_W_per_m_K": {"a": 7.1, "b": 6.0, "c": 7.3}, "principal_conductivities_W_per_m_K": [6.0, 6.3, 8.8], "isotopically_pure_conductivity_W_per_m_K": 7.1, "conductivity_in_100_nm_grains_W_per_m_K": 5.0, "conductivity_by_axis_within_one_100_nm_grain_W_per_m_K": {"a": 5.2, "b": 4.1, "c": 5.4}, "frequency_below_which_heat_is_carried_in_100_nm_grains_cm-1": {"50%": 71, "90%": 220}, "percent_of_heat_by_the_lowest_three_branches_in_100_nm_grains": 70, "lattice_thermal_diffusivity_mm2_per_s": 2.9, "isochoric_heat_capacity_MJ_per_m3_K": 2.41, "heat_carriers": {"median_free_path_nm": 30, "median_speed_km_per_s": 2.7, "median_lifetime_ps": 11, "percent_of_heat_capacity_that_carries_half_the_heat": 1.9}, "frequency_below_which_heat_is_carried_cm-1": {"50%": 61, "90%": 191}, "percent_of_heat_by_frequency_cm-1": {"0 to 50": 40, "50 to 100": 37, "100 to 150": 7, "150 to 200": 6, "200 to 250": 4, "250 to 300": 2, "over 300": 3}, "percent_of_heat_by_branch": {"1": 30, "2": 29, "3": 20, "4": 2, "5": 3, "6": 3, "7 to 30": 15}, "modes_that_carry_the_most_heat": [{"branch": 3, "at": "q = (0, 1/5, 0)", "equivalent_wavevectors": 2, "frequency_cm-1": 31, "speed_km_per_s": 4.7, "lifetime_ps": 59, "percent_of_heat": 2.4}, {"branch": 3, "at": "q = (0, 0, 1/9)", "equivalent_wavevectors": 2, "frequency_cm-1": 34, "speed_km_per_s": 5.2, "lifetime_ps": 39, "percent_of_heat": 2.0}, {"branch": 3, "at": "q = (1/9, 0, 0)", "equivalent_wavevectors": 2, "frequency_cm-1": 34, "speed_km_per_s": 5.2, "lifetime_ps": 37, "percent_of_heat": 1.9}, {"branch": 2, "at": "q = (1/9, 1/5, 0)", "equivalent_wavevectors": 4, "frequency_cm-1": 28, "speed_km_per_s": 2.9, "lifetime_ps": 56, "percent_of_heat": 1.6}, {"branch": 2, "at": "q = (0, 1/5, 1/9)", "equivalent_wavevectors": 4, "frequency_cm-1": 28, "speed_km_per_s": 2.9, "lifetime_ps": 56, "percent_of_heat": 1.6}, {"branch": 2, "at": "q = (1/9, 0, −1/9)", "equivalent_wavevectors": 2, "frequency_cm-1": 15, "speed_km_per_s": 1.8, "lifetime_ps": 170, "percent_of_heat": 1.1}, {"branch": 1, "at": "q = (1/9, 1/5, 0)", "equivalent_wavevectors": 4, "frequency_cm-1": 23, "speed_km_per_s": 3.1, "lifetime_ps": 34, "percent_of_heat": 1.1}, {"branch": 3, "at": "q = (0, 1/5, 1/9)", "equivalent_wavevectors": 4, "frequency_cm-1": 46, "speed_km_per_s": 4.8, "lifetime_ps": 14, "percent_of_heat": 1.0}], "heat_capacity_weighted_anharmonic_linewidth_percent_of_frequency": 2.0, "cubic_forces_at_classical_thermal_displacements_percent_of_harmonic": 21, "four_phonon_percent_of_heat_carrying_phonons_scattering": 8, "tunnelling_percent_of_conductivity": 4}, "ground_state": {"method": "r²SCAN", "program": "dft", "energy_above_hull_meV_per_atom": 0, "magnetic_order": "none"}, "notes_on_the_results": {"notes": ["The direction of the lowest principal value lies along b.", "The conductivity would be 10% higher without four-phonon scattering, and 2% lower in the relaxation-time approximation.", "Our own correction for the longest sound waves, which phono3py's mesh samples poorly, gives 9% of the conductivity.", "The grains' walls are taken to scatter every phonon. The conductivity in grains includes 0.29 W/(m K) of tunnelling, which was calculated again with the walls' scattering added to the modes' widths. The values by axis within one grain include tunnelling.", "Tunnelling isn't calculated again for the mean values without four-phonon scattering and with one isotope of each element, but is held at 0.28 W/(m K).", "By the fitted force constants, the lowest optical mode at Γ is 116 cm⁻¹, with 76% of its kinetic energy on Na (67% on Na1) and 23% on Au; and the lowest mode of the waves that double the cell, at the zone-boundary point q = (1, 0, 0) ≡ (0, 1, 0), is 49 cm⁻¹, with 57% of its kinetic energy on Na (29% on Na3 and 28% on Na2) and 43% on O. A mode can be low because its atoms are heavy, so these shares needn't show which atom is held most loosely.", "A separate calculation of its harmonic spectrum, by frozen waves, found no imaginary mode at its own wavevectors."]}, "run_times": {"this_property": ["Drawing of randomly displaced supercells: 1 s on 4 vCPUs (AMD EPYC).", "r²SCAN single point, 36 runs (50 atoms): from 7 s (2×2×2 k-mesh) to 18 s (9 k-points) on 16 vCPUs, summing to 6.1 min.", "r²SCAN single point, 110 runs: from 8 s (30 atoms, 2×2×2 k-mesh) to 31 s (40 atoms, 12 k-points) on 4 vCPUs, summing to 34 min.", "r²SCAN DFPT permittivity and Born charges with their ground state (10 atoms, 5×5×5 k-mesh, further k-points of its own for the field's response): 12 s on 16 vCPUs (AMD EPYC).", "phono3py and FourPhonon, phonon Boltzmann transport with three-phonon scattering and randomly sampled four-phonon processes, after a fit of force constants to given forces (10 atoms, 810 three-phonon q-points): 4.1 min on 16 vCPUs (Intel Xeon).", "Together these used 5.1 vCPU-hours."]}}